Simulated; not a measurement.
{"film": "amorphous Hf₂Si₂O₅N₂", "guest": "Rb", "charge": "+1", "method": "Plane-wave PAW DFT in our DFT code, at Γ, in fixed periodic cells with one added atom of the guest. Many starts were proposed by a learned potential, and r²SCAN found every structure here, with a cutoff of 330 eV, coarse grids and a held total spin. Energies are single points at those structures, with a free spin and the program's search for lower electronic states, in r²SCAN, r²SCAN+rVV10 and PBEsol at 570 eV, and in HSE06 and DD-PBE0 at 510 eV. (The cutoffs are smooth, and the program's warnings quote their upper ends, 10% higher.) Another method may prefer another site, spin or path than r²SCAN's. DD-PBE0 is PBE0 with 1/ε∞ of exact exchange, here 0.27. A full shell with a wide gap was tested for a magnetic state only in r²SCAN. There is no spin–orbit coupling, and no thermal or zero-point term. A cell's highest filled and lowest empty Kohn–Sham levels are given where they lie at the guest, shifted for its images, which can put them outside the gap.", "cells": "The film is modelled by 6 periodic cells, with no surface, which were chosen from 12 for a low energy, a wide gap and few dangling bonds. First the learned potential PET-MAD-S 1.6 quenched them from the melt at a median rate of about 70 K/ps, with springs to keep hot anions from pairing. r²SCAN, in an earlier build of our DFT code, then aged each by keeping whichever of over 100 local disturbances lowered it, and r²SCAN+rVV10 relaxed it to zero stress. This record uses 2 of them.", "check_against_measurements": "This film and charge haven't been checked. In the method's main check, which it missed, singly charged ions' barriers in SiO₂ and As₂Se₃ were about a quarter too low. Six looser comparisons were from 56% too low to 31% too high, and four disputed or doubtful measurements were missed by factors of 2 to 9.", "known_errors": "Cells' barriers scatter by a median 21% of their mean. A missed chain leaves a barrier too high, and a missed site too low. Searched twice as hard from another seed, 11 barriers under 2.8 eV moved by a mean of 7% (37% at worst). Higher ones are usually too high: 11 moved by a mean of 12% (39% at worst), mostly downwards. The RPA, at r²SCAN's structures, differed from 113 full shells' barriers by a mean of 4%, and VASP's r²SCAN from 14 barriers by 1%. In cells four times as large, 9 barriers at charge +1 moved by a mean of 1.4%, and 3 other saddles weren't found again. Real films have rarer and deeper traps, and other defects, than a few small cells do.", "film_alone": {"atoms_in_a_cell": {"Hf": 20, "N": 20, "O": 50, "Si": 20}, "density_g_per_cm3": 6.31, "r²SCAN_permittivity_at_Γ_as_a_median_of_three_cells": {"static": 11.9, "optical": 3.76}, "gap_at_Γ_eV": {"r²SCAN": 3.48, "r²SCAN+rVV10": 3.44, "PBEsol": 3.03, "HSE06": 4.38, "DD-PBE0": 5.3}}, "definitions": "A cell's barrier is the highest top on the lowest chain of hops found that takes the guest from its lowest site to a site at least 10 Å away, and counts from the lowest site. The search, in r²SCAN, pulled the guest from the low sites in many directions, ran elastic bands between some of them, converged the saddles that mattered, and relaxed to both sides of each. The other methods were run only at the first site and r²SCAN's one or two highest tops, so they can miss their own highest. It's that atom's own barrier, with no field and no other defect. The charge is the whole cell's, and the barrier has no correction for its images. The film's strain energy is that of its atoms as they stand, with the guest taken away, over the untouched film. Its lasting change compares the last site with the first, each emptied and relaxed. Two of the film's atoms count as bonded up to 0.33 Å over their covalent radii's sum, unless both are Si, Ge, B or P and they share two or more N, O or C neighbours. A bond is listed as broken or made only if their distance also changes by over 0.5 Å, and a metal's contacts with metals, Si or Ge aren't listed.", "this_charge's_mean_energy_over_the_stablest_at_mid-gap_eV": {"r²SCAN": 0.0, "HSE06": 0.0}, "mean_barrier_eV": {"r²SCAN": 4.53, "r²SCAN+rVV10": 4.49, "PBEsol": 4.04, "HSE06": 4.47, "DD-PBE0": 4.47}, "methods_spread_percent_of_r²SCAN's": 11, "methods_agree_on_the_cells'_order": true, "rates": {"about": "log₁₀ of the rate a second of such a move, from each method's mean barrier, with an assumed prefactor of 10¹³ a second, no field, and the film and the charge unchanged. An error of 0.2 eV is 1.5 powers of ten at 400 °C.", "100 °C": {"r²SCAN": -48.2, "r²SCAN+rVV10": -47.6, "PBEsol": -41.6, "HSE06": -47.4, "DD-PBE0": -47.4, "r²SCAN's_slowest_and_fastest_cells": [-66.1, -30.3]}, "400 °C": {"r²SCAN": -20.9, "r²SCAN+rVV10": -20.6, "PBEsol": -17.2, "HSE06": -20.5, "DD-PBE0": -20.5, "r²SCAN's_slowest_and_fastest_cells": [-30.8, -11.0]}}, "by_cell": {"cell 1": {"search": "4 paths that a learned potential proposed, 233 pulls and 15 bands met 53 sites and 23 converged saddles, in 8,166 force calls, of which the last 4,671 gained little or nothing.", "barrier_eV": {"r²SCAN": 3.2, "r²SCAN+rVV10": 3.19, "PBEsol": 2.78, "HSE06": 3.05, "DD-PBE0": 3.06}, "r²SCAN": {"lowest_site": {"film's_bonds_changed": "none", "neighbours_Å": "O 2.70, O 2.73, O 2.75, O 2.75, O 2.76, O 2.76, O 2.83, O 2.94, N 3.09", "guest's_Bader_charge_e": 0.83, "cell's_moment_μB": 0, "film's_strain_energy_eV": 0.64, "atoms_within_3.6_Å_of_the_guest_xyz": "O -1.22 -1.58 -1.82; O -1.78 0.75 1.93; O 0.82 1.74 1.96; O 2.49 -0.54 1.04; O -0.12 -1.60 2.24; O -0.15 0.49 -2.71; O -2.40 0.71 -1.32; O 0.25 2.85 -0.65; Si -1.65 -0.20 -2.47; N 1.90 -1.42 -1.98; Hf -0.28 0.35 3.09; Si 1.44 -0.11 -2.95; N -1.39 -3.18 0.29; Si -0.94 -3.11 -1.33; Hf 3.41 -0.34 -0.88; N 2.36 1.20 -2.37"}, "highest_top": {"distance_from_the_lowest_site_Å": 6.1, "film's_bonds_changed_since_then": {"broken": {"Si–N": 1, "Si–O": 1}, "made": {"Hf–O": 1, "Si–N": 2, "Si–O": 1}}, "neighbours_Å": "O 2.47, O 2.50, O 2.50, N 2.63, O 2.69, Hf 2.79, O 2.91, O 2.99, O 3.19", "guest's_Bader_charge_e": 0.79, "cell's_moment_μB": 0, "film's_strain_energy_eV": 1.92, "atoms_within_3.6_Å_of_the_guest_xyz": "O -0.50 -2.37 -0.50; O 2.25 -1.01 0.42; O -1.14 2.23 -0.07; N 1.54 2.05 -0.58; O -1.11 0.86 2.30; Hf -2.50 0.89 0.86; O -1.98 -1.47 1.54; Si 0.27 2.97 0.15; Si -0.91 -2.61 1.14; O -2.84 -0.23 -0.90; O 0.52 -1.53 -2.75; Hf 3.12 0.88 -0.08; O 0.41 -2.45 2.09; Hf 1.55 -2.57 -1.33; Hf -1.45 -1.73 -2.46; Si 1.81 2.11 -2.27"}, "hops": [{"top_eV": 0.94, "neighbours_at_the_top_Å": "O 2.67, O 2.67, O 2.76, O 2.77, O 2.79, O 2.82, O 2.84, O 3.01, N 3.07, N 3.43", "next_site_eV": 0.17, "neighbours_there_Å": "O 2.58, O 2.65, O 2.77, O 2.78, O 2.89, O 2.94, O 2.97, N 3.02, O 3.34, N 3.36", "guest_moves_Å": 0.4, "film's_largest_move_Å": 1.4}, {"top_eV": 1.93, "neighbours_at_the_top_Å": "O 2.56, O 2.72, O 2.73, O 2.80, O 2.87, N 2.94, O 2.96, O 2.98, N 3.23, O 3.40", "next_site_eV": 0.2, "neighbours_there_Å": "O 2.59, O 2.66, O 2.72, O 2.81, O 2.89, N 2.90, O 2.94, O 2.96, N 3.37, O 3.40", "guest_moves_Å": 0.3, "film's_largest_move_Å": 1.7}, {"top_eV": 2.76, "neighbours_at_the_top_Å": "O 2.32, O 2.51, N 2.74, Hf 2.75, N 2.75, O 2.77, O 2.98, O 3.35", "next_site_eV": 1.76, "neighbours_there_Å": "O 2.43, O 2.60, O 2.69, O 2.83, O 2.86, O 2.88, O 2.95, N 3.04, O 3.10, N 3.32", "guest_moves_Å": 4.9, "film's_largest_move_Å": 0.8}, {"top_eV": 3.2, "neighbours_at_the_top_Å": "O 2.47, O 2.50, O 2.50, N 2.63, O 2.69, Hf 2.79, O 2.91, O 2.99, O 3.19", "next_site_eV": 0.94, "neighbours_there_Å": "O 2.46, O 2.62, O 2.62, O 2.82, O 2.90, O 3.18, N 3.20, O 3.23, O 3.42", "guest_moves_Å": 5.3, "film's_largest_move_Å": 1.0}, {"top_eV": 2.56, "neighbours_at_the_top_Å": "O 2.49, O 2.56, O 2.66, N 2.86, O 2.89, O 3.02, O 3.05, O 3.21, O 3.30", "next_site_eV": 0.12, "neighbours_there_Å": "O 2.53, O 2.56, O 2.65, N 2.83, O 2.86, O 2.94, O 2.95, O 3.15, O 3.27", "guest_moves_Å": 0.6, "film's_largest_move_Å": 1.6, "lesser_sites_passed": 1}, {"top_eV": 2.46, "neighbours_at_the_top_Å": "O 2.49, O 2.54, O 2.60, O 2.63, O 2.63, N 2.94, O 3.22", "next_site_eV": 2.21, "neighbours_there_Å": "O 2.52, O 2.59, O 2.65, N 2.68, O 2.75, O 2.82, O 2.88, Si 2.90, O 2.92, N 3.05, O 3.29", "guest_moves_Å": 3.5, "film's_largest_move_Å": 1.8, "lesser_sites_passed": 1}], "film's_bonds_changed_at_the_end": {"broken": {"Hf–O": 5, "Hf–N": 1}, "made": {"Hf–O": 5}}, "lasting_change_in_the_film_eV": 0.72}}, "cell 2": {"search": "6 paths that a learned potential proposed, 397 pulls and 9 bands met 102 sites and 40 converged saddles, in 20,363 force calls, of which the last 9,346 gained little or nothing.", "barrier_eV": {"r²SCAN": 5.86, "r²SCAN+rVV10": 5.79, "PBEsol": 5.3, "HSE06": 5.89, "DD-PBE0": 5.88}, "r²SCAN": {"lowest_site": {"film's_bonds_changed": "none", "neighbours_Å": "O 2.87, O 3.02, O 3.07, O 3.19, N 3.25, O 3.44, N 3.51, Hf 4.11", "guest's_Bader_charge_e": 0.89, "cell's_moment_μB": 0, "film's_strain_energy_eV": 0.23, "atoms_within_3.6_Å_of_the_guest_xyz": "O 2.49 1.13 -0.86; O -0.13 -2.22 2.04; O -1.01 -2.49 -1.48; O 0.75 1.67 -2.61; N -1.82 0.98 -2.51; O -2.65 -1.76 1.30; N 1.37 -3.23 -0.13; N -0.46 0.41 3.46"}, "highest_top": {"distance_from_the_lowest_site_Å": 8.2, "film's_bonds_changed_since_then": {"broken": {"Hf–O": 9}, "made": {"Hf–O": 9, "Hf–N": 1}}, "neighbours_Å": "O 2.37, O 2.51, O 2.53, O 2.58, O 2.79, O 2.88, O 2.90, O 2.91, Hf 2.92, Si 3.01, N 3.10, O 3.38", "guest's_Bader_charge_e": 0.8, "cell's_moment_μB": 0, "film's_strain_energy_eV": 4.17, "atoms_within_3.6_Å_of_the_guest_xyz": "O -0.94 -0.05 2.17; O 1.34 0.20 -2.12; O -1.20 1.19 -1.89; O -0.56 2.40 0.73; O 2.08 -0.99 1.56; O 0.44 -2.85 0.08; O -2.77 0.70 0.47; O -2.04 -2.07 -0.01; Hf 0.54 2.12 -1.94; Si -0.89 -2.73 -0.89; N -0.47 -1.98 -2.33; Si 1.03 -1.28 -2.73; Hf -2.73 -1.05 1.56; Hf 0.49 -0.94 3.15; O 3.20 1.05 0.22; Si 3.08 0.35 1.66"}, "hops": [{"top_eV": 5.34, "neighbours_at_the_top_Å": "O 2.37, O 2.37, O 2.43, O 2.59, N 2.79", "next_site_eV": 2.07, "neighbours_there_Å": "O 2.61, O 2.66, O 2.75, N 2.76, O 2.93, O 2.99, O 3.07, O 3.11, O 3.25, O 3.31", "guest_moves_Å": 4.5, "film's_largest_move_Å": 0.8}, {"top_eV": 5.09, "neighbours_at_the_top_Å": "O 2.54, N 2.55, O 2.56, O 2.64, N 2.69, N 2.69, O 2.96, O 3.00, N 3.17", "next_site_eV": 4.52, "neighbours_there_Å": "O 2.52, N 2.53, O 2.61, N 2.68, N 2.74, O 2.76, O 2.84, O 3.01, N 3.26", "guest_moves_Å": 5.4, "film's_largest_move_Å": 1.9, "lesser_sites_passed": 6}, {"top_eV": 5.41, "neighbours_at_the_top_Å": "O 2.41, O 2.51, O 2.61, N 2.61, N 2.67, Hf 2.88, O 2.98, O 3.09, O 3.12", "next_site_eV": 4.72, "neighbours_there_Å": "O 2.37, O 2.50, O 2.59, O 2.69, O 2.70, O 2.71, O 2.74, O 2.79, Si 2.81, Hf 2.81, N 2.92", "guest_moves_Å": 3.3, "film's_largest_move_Å": 0.8}, {"top_eV": 5.86, "neighbours_at_the_top_Å": "O 2.37, O 2.51, O 2.53, O 2.58, O 2.79, O 2.88, O 2.90, O 2.91, Hf 2.92, Si 3.01, N 3.10, O 3.38", "next_site_eV": 3.63, "neighbours_there_Å": "O 2.47, O 2.76, Hf 2.77, O 2.77, O 2.81, O 2.91, N 2.97, O 2.98, O 2.99, O 3.02, O 3.16", "guest_moves_Å": 2.0, "film's_largest_move_Å": 3.0}, {"top_eV": 5.63, "top_is": "the highest point of a pull or a band, as no saddle converged", "neighbours_at_the_top_Å": "O 2.42, O 2.44, O 2.46, O 2.52, O 2.60, Hf 2.93, Hf 3.01, O 3.33, O 3.36, N 3.42", "next_site_eV": 2.84, "neighbours_there_Å": "O 2.54, O 2.75, O 2.79, O 2.82, Hf 2.86, O 2.94, O 2.97, N 2.99, O 3.00, O 3.02, O 3.26", "guest_moves_Å": 0.1, "film's_largest_move_Å": 1.1, "lesser_sites_passed": 1}, {"top_eV": 5.66, "neighbours_at_the_top_Å": "O 2.39, O 2.44, O 2.59, O 2.63, N 2.66, N 3.06", "next_site_eV": 4.79, "neighbours_there_Å": "O 2.59, O 2.67, O 2.68, O 2.77, N 2.78, N 2.85, N 2.94, Hf 2.97, O 3.14, O 3.24, O 3.25", "guest_moves_Å": 3.6, "film's_largest_move_Å": 1.2}], "film's_bonds_changed_at_the_end": {"broken": {"Hf–N": 1, "Hf–O": 15}, "made": {"Hf–O": 13, "Hf–N": 1}}, "lasting_change_in_the_film_eV": 1.01}}}, "doubts": ["Some of these results are doubtful; see the notes after them."], "notes_on_the_results": {"doubts": ["In cell 1 the guest leaves the film damaged, so a lower way probably exists, which may be a collective one."]}, "run_times": ["further relaxations at one charge, in r²SCAN at the searches' cutoff, in our DFT code, 2 runs (111 atoms): 71 s each on one H100.", "a stretch of the search for hops, in r²SCAN at the searches' cutoff, in our DFT code, 5 runs (111 atoms): 360 to 1,325 s each on one H100.", "searches for saddles and their ends with a learned potential, and not DFT, 4 runs (111 atoms): 354 to 419 s each on one shared H100.", "saddles from proposed paths, in r²SCAN at the searches' cutoff, in our DFT code, 2 runs (111 atoms): 79 to 156 s each on one H100.", "single points in r²SCAN, with the search for lower states, in our DFT code, 8 runs (110 to 111 atoms): 178 to 788 s each on 8 vCPUs (AMD EPYC 9755).", "single points in r²SCAN, then r²SCAN+rVV10, then PBEsol, with the search for lower states, in our DFT code, 5 runs (111 atoms): 171 to 221 s each on 8 vCPUs (AMD EPYC 9755).", "single points in HSE06, then DD-PBE0, with the search for lower states, in our DFT code, 5 runs (111 atoms): 17 to 30 s each on one H100.", "relaxations of the film with the guest taken out, in r²SCAN at the searches' cutoff, in our DFT code, 2 runs (110 atoms): 369 to 713 s each on 4 vCPUs (AMD EPYC 9755)."]}